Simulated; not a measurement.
{"formula": "Zn2MoO4(TeO3)", "space_group": "P2_1", "property": "point defect", "of": {"defect": "Te vacancy"}, "method": {"name": "r²SCAN supercell at one k-point, searched from several starting structures in PBEsol, corrected for its size, and set against HSE06's band edges", "program": "VASP 6.6.1, with our DFT code for the band edges and the permittivity, our DFT code for the search for higher spins, and pydefect 0.10.1 for the correction", "known_error": "This sort of defect wasn't checked systematically, but donors' levels deeper than 0.1 eV were 0.4 eV from measured ones on average, and anion vacancies' 0.6 eV, and localised holes were up to 0.8 eV too deep; formation energies were 0.5 eV off for Schottky and Frenkel pairs, nearly all in halides, and a like calculation of neutral oxygen vacancies was 0.8 eV off."}, "notes": ["Charges from +2 to −4 were calculated, in a supercell of 66 atoms whose images lie 9.6 Å apart. There, at one mean-value k-point, away from Γ, VASP relaxed 50 defect structures with PBEsol, and then, with r²SCAN, the best at each charge that the defect held. A relaxation stops, often at its first step in the second functional, once it is predicted to gain under 4 meV more in the first or 8 meV in the second, and that gain is counted. One that runs out of steps may have up to 50 meV left. The size correction (after Kumagai and Oba) uses a static permittivity of 9.0 to 11.9 by axis.", "At a charge of −2 or above, the vacancy's holes can bond the anions around it in many ways. So further starting structures brought those anions together, or moved one towards the empty site. The most promising new structures, if any, were also relaxed in r²SCAN, and count where it finds them clearly lower. A still lower one isn't ruled out.", "The remaining notes are on the crystal's structure and ground state.", "In a wide-gap oxide of Ti, V, Nb, Ta, Mo or W, the gap in r²SCAN is typically 0 to 15% below the measured edge of absorption, by our tests."], "caution": "Some of these results are doubtful; see the notes after them.", "structure": {"cell": {"a": 5.163, "b": 8.43, "c": 7.267, "beta": 99.53}, "sites": [["Zn", "2a", 0.0233, 0, 0.2616], ["Zn", "2a", 0.4476, 0.176, 0.9859], ["Mo", "2a", 0.4227, 0.67, 0.4832], ["Te", "2a", 0.0141, 0.8886, 0.8574], ["O", "2a", 0.1882, 0.346, 0.954], ["O", "2a", 0.2057, 0.6972, 0.8689], ["O", "2a", 0.2212, 0.5204, 0.5522], ["O", "2a", 0.2454, 0.8484, 0.4473], ["O", "2a", 0.2522, 0.9891, 0.0487], ["O", "2a", 0.2872, 0.1935, 0.3453], ["O", "2a", 0.4966, 0.1096, 0.7337]], "relaxed_in": "r²SCAN", "starting_structure": "a measured one from the Crystallography Open Database"}, "values": {"host_band_gap_eV": 4.8, "stable_charges": null, "transition_levels": [{"charges": "+2/+1", "above_valence_band_eV": null, "below_conduction_band_eV": null}, {"charges": "+1/0", "above_valence_band_eV": 1.69, "below_conduction_band_eV": 3.11}, {"charges": "0/-2", "above_valence_band_eV": 2.64, "below_conduction_band_eV": 2.16}, {"charges": "-2/-3", "above_valence_band_eV": 3.36, "below_conduction_band_eV": 1.44}, {"charges": "-3/-4", "above_valence_band_eV": 3.38, "below_conduction_band_eV": 1.42, "kind": "hole localised at the defect"}], "formation_energy_with_fermi_level_at_valence_band_top_eV": {"+2": null, "+1": 3.12, "0": 4.81, "-1": 7.45, "-2": 10.1, "-3": 13.46, "-4": 16.83}, "formation_energy_with_fermi_level_in_mid_gap_eV": 4.81, "growth_for_these_energies": {"favours_the_defect": "most", "chemical_potentials_from_elements_at_0_K_eV": {"Te": -1.12}, "in_equilibrium_with": ["O₂ gas at 1000 K and 1 bar", "solid ZnMoO₄ from the Materials Project", "solid Zn₃TeO₆ from the Materials Project"]}, "opposite_growth": {"chemical_potentials_from_elements_at_0_K_eV": {"Te": 0.0}, "in_equilibrium_with": ["elemental Te"], "adds_to_formation_energy_eV": 1.12}, "unpaired_electrons": {"+2": null, "+1": 1, "0": 0, "-2": 0, "-3": 1, "-4": 0}, "capture_of_a_carrier": {"charge_before": -2, "captures": "hole", "zero_phonon_line_eV": 2.64, "relaxation_energy_eV": null, "mean_phonon_energy_meV": null, "huang_rhys_factor": null, "classical_barrier_to_nonradiative_capture_eV": null, "emission_peak_if_radiative_eV": null, "emission_width_at_300_K_eV": null}}, "ground_state": {"method": "r²SCAN", "program": "our DFT code", "energy_above_hull_meV_per_atom": 0, "magnetic_order": "none"}, "notes_on_the_results": {"notes": ["Aligned by the mean electrostatic potential, HSE06's valence-band top lies 0.64 eV below r²SCAN's, and its conduction-band bottom 0.35 eV above r²SCAN's, whose gap is 3.81 eV with the supercell's settings. These values leave out spin–orbit coupling, which hardly changes the ground state's gap. Unless it is said below, a deep level stays put while those edges move, so its depth changes by that edge's shift.", "The level (0/−2) takes more than one electron at once, but there the charge −1 lies 0.00 eV higher, so near that a negative U isn't shown. At the level (−3/−4) the hole is localised on a single O (one with 1 Mo and 2 Zn neighbours). Its energy is taken from the orbital that it empties, in the distorted cell with that orbital filled, since r²SCAN would spread it out, and moves with the valence-band top from r²SCAN to HSE06.", "At a charge of −4, one Zn atom nearby moves 1.1 Å towards the site, and then has 4 O at 1.87 to 2.14 Å, while one other Zn atom moves 1.1 Å towards the site. At a charge of −2, one O atom nearby moves 1.5 Å, and then has 1 O at 1.47 Å, while one other O atom moves 0.9 Å. At a charge of 0, one O atom nearby moves 1.8 Å, into the empty site, and then has 2 O at 1.42 to 1.48 Å. At a charge of +1, with one unpaired electron and 93% of the atoms' spin on three O, one O atom nearby moves 1.5 Å towards the site, and then has 2 O at 1.36 Å, while one other O atom moves 1.2 Å. At a charge of +2, one O atom nearby moves 1.4 Å towards the site, and then has 2 O at 1.32 Å, while one other O atom moves 1.1 Å. At a charge of −3 the defect has the localised hole. 80% of its orbital is on one O, with 6% on one Zn nearby. The O's 2 bonds to Zn, of 1.87 to 2.03 Å, lengthen by 0.01 Å, and its bond to Mo, of 2.02 Å, lengthens by 0.53 Å. The O moves 0.32 Å relative to those neighbours.", "Where a closed shell's last filled and first empty orbitals lay close in energy and were at least partly localised, our DFT code relaxed it in r²SCAN both without spin and as a triplet. For the charge of +2, where they lay 0.14 eV apart, the triplet lies 0.58 eV higher than the closed shell once the spread carriers have moved with the band edges (0.06 eV lower before). So the spin at +2 is unsure in r²SCAN. No state with opposed spins and no net moment was sought.", "At a charge of −2 the defect can capture a hole from the valence-band top, which frees 2.64 eV. The energy that the atoms then give to phonons is uncertain, since before they move the captured carrier may lie partly in a band, so it isn't given, and nor is what follows from it. Any error in HSE06's gap passes into these energies. This capture is at the level (−1/−2), 2.64 eV above the valence-band top and 2.16 eV below the conduction-band bottom. That isn't among the levels above, since the state at a charge of −1 seems to miss being stable by 0.00 eV (which isn't settled) where it comes nearest. In that state, with one unpaired electron and 97% of the atoms' spin on two O, one O atom nearby moves 1.4 Å, and then has 1 O at 1.34 Å, while one other O atom moves 0.7 Å. The hole is taken from its band's edge, though by this method it first traps itself in this crystal, by 0.62 eV, which would lower the zero-phonon line by as much.", "This method gives each carrier all of its band edge's move from r²SCAN to HSE06, or none of it, though a carrier may really take a part. Carriers that several atoms near the defect share are given none, which may leave the calculated state too low at a charge of +2. So the energy at a charge of +2 turns on that, and isn't settled. That leaves the list of stable charges and the level (+2/+1) unsettled.", "By this method a hole also traps itself in the perfect crystal, by 0.62 eV, so no more than the rest of its depth binds it to the defect.", "These numbers aren't settled, and are only for information. The charges that came out stable are +2, +1, 0, −2, −3 and −4. With the Fermi level at the valence-band top, the formation energy came out at 2.77 eV at a charge of +2. Counted from the valence-band top, the runs put the level (+2/+1) at 0.35 eV.", "O₂ is taken as no richer than at 1000 K and 1 bar, and all else is at 0 K. With the Fermi level less than 0.59 eV below the conduction-band bottom its energy is below zero, so it would form until it had pushed the Fermi level back.", "The size correction reaches 4.1 eV, so the energy at a charge of −4 is less sure. By this method, the last hole at a charge of +2 is bound hardly more deeply, if at all, than one that traps itself in the perfect crystal, which gains 0.62 eV with its self-interaction avoided. So it may belong or pass to the host, and that charge may not be stable. The charge −3 is stable by only 0.01 eV, which is within this method's error, so it may not be stable at all. Only the nearest neighbours are listed, so longer bonds may be left out. In such a compound of Mo, HSE06's gap may be too wide as well as too narrow, and the levels' depths err with it. The edges' error also passes into the formation energies of charged states, and of those with a shallow or localised carrier."]}, "run_times": {"this_property": ["Our DFT code, r²SCAN single point (22 atoms, 36 k-points): 15 s on 4 vCPUs (AMD EPYC).", "Our DFT code, HSE06 single point with band energies (22 atoms, 20 k-points, bands at 1 k-point): 78 s on 16 vCPUs (AMD EPYC).", "Our DFT code, r²SCAN single point with band energies (22 atoms, 72 k-points, bands at 4 k-points): 12 s on 16 vCPUs (AMD EPYC).", "Our DFT code, r²SCAN DFPT Γ-point phonons, permittivity and Born charges with their ground state (22 atoms, 36 k-points, further k-points of its own for the field's response): 92 s on 16 vCPUs (AMD EPYC).", "pydefect, finite-size charge corrections, 56 runs: 2 to 5 s each on 4 vCPUs, summing to 2.1 min.", "Our DFT code, r²SCAN relaxation of a supercell's atoms, to compare its spins, 2 runs (65 atoms, 1 k-point): 83 s (6 steps) and 20 min (spin-polarised, 12 steps) on 4 vCPUs (Intel Xeon).", "Its runs, timed or not, include those on the perfect crystal, and any on an element, but not those behind its hull of competing phases."]}}